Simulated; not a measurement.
{"formula": "Ba2Sr2Ga3", "space_group": "C2/m", "property": "Bader charges", "method": {"name": "r²SCAN, with Bader's analysis of the density", "program": "our DFT code", "known_error": "In our tests on over 100 crystals, our DFT code's and VASP's mean charges of an element differed by 0.01 e in the median, and by about 0.3 e at most, in perchlorates, where our DFT code's match a calculation with all the electrons."}, "notes": ["Sites are numbered by element in the order of the structure's list, and are given only where an element's atoms differ by 0.05 e or more.", "A Bader charge is not an oxidation state: in a salt it's usually smaller, and in an alloy it also counts how the atoms share the space.", "Our own script averages the atoms' charges, and gives any maximum of the density on a bond between two like atoms of a non-metal or metalloid to those atoms.", "Electrons between the atoms, as in an electride, count as an atom's unless the density has a maximum there."], "values": {"mean_charges_e": {"Ba": 0.98, "Sr": 1.2, "Ga": -1.46}, "charges_of_unlike_sites_e": {"Ga1": -1.72, "Ga2": -1.33}, "mean_basin_volumes_Å3": {"Ba": 35.8, "Sr": 25.5, "Ga": 43.6}}, "structure": {"cell": {"a": 15.145, "b": 4.168, "c": 9.031, "beta": 117.33}, "sites": [["Ba", "4i", 0.3943, 0, 0.2012], ["Sr", "4i", 0.3366, 0, 0.7126], ["Ga", "2a", 0, 0, 0], ["Ga", "4i", 0.0802, 0, 0.4791]], "relaxed_in": "r²SCAN", "starting_structure": "a calculated one from the Alexandria database"}, "ground_state": {"method": "r²SCAN", "program": "our DFT code", "energy_above_hull_meV_per_atom": 90, "magnetic_order": "none"}, "run_times": {"this_property": ["Our DFT code, r²SCAN single point with Bader charges (7 atoms, 400 k-points): 12 s on 16 vCPUs (AMD EPYC)."]}}